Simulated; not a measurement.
{"formula": "YNi4Cu", "space_group": "P-6m2", "property": "electric field gradients and quadrupole couplings", "method": {"name": "r²SCAN", "program": "our DFT code", "known_error": "In our tests on 74 crystals, none a known magnet or with a U, 83 quadrupole couplings lay typically 10% from the measured ones, but small ones can be far off, and in four salts with nearly degenerate d orbitals Fe's Mössbauer splittings were mostly 1.6 to 3 times too large."}, "notes": ["The gradients are for atoms at rest. Vzz is the tensor's principal value of largest size. A coupling is the size of eQVzz/h, for the isotope's tabulated quadrupole moment Q (Stone, IAEA, INDC(NDS)-0833, 2021). A site's number counts its element's sites in the structure's order.", "The gradients are those of the magnetic state, whose order, uneven filling of the orbitals or slight distortion can give a site a gradient or an asymmetry that the structure's symmetry forbids. Where it makes a site's atoms differ, the largest is given. An NQR line leaves out the hyperfine field of that order, which would split it."], "caution": "Some of these results are doubtful; see the notes after them.", "structure": {"cell": {"a": 4.875, "c": 3.919}, "sites": [["Y", "1a", 0, 0, 0], ["Ni", "1c", "1/3", "2/3", 0], ["Ni", "3k", 0.4994, 0.5006, 0.5], ["Cu", "1e", "2/3", "1/3", 0]], "relaxed_in": "r²SCAN", "starting_structure": "a guess, made by putting other elements into another crystal's structure, and relaxing or resizing it with learned potentials"}, "values": {"sites": {"Y": {"Vzz_1e21_V_per_m2": 6.0, "asymmetry": 0.0}, "Ni1": {"Vzz_1e21_V_per_m2": 0.25, "asymmetry": 0.0, "isotope": "61Ni", "quadrupole_coupling_size_MHz": 0.967, "highest_NQR_line_MHz": 0.484}, "Ni2": {"Vzz_1e21_V_per_m2": -1.89, "asymmetry": 0.86, "isotope": "61Ni", "quadrupole_coupling_size_MHz": 7.42, "highest_NQR_line_MHz": 4.14}, "Cu": {"Vzz_1e21_V_per_m2": -4.82, "asymmetry": 0.0, "Vzz_axis": "along c", "isotope": "63Cu", "quadrupole_coupling_size_MHz": 25.6, "highest_NQR_line_MHz": 12.8}}}, "ground_state": {"method": "r²SCAN", "program": "our DFT code", "energy_above_hull_meV_per_atom": 2, "magnetic_order": "ferromagnetic"}, "notes_on_the_results": {"notes": ["By Löwdin's projections, Cu's d orbitals hold 9.71 electrons, and dxy + dx²−y² − (dxz + dyz)/2 − dz² is +0.03, with z along the axis of Vzz. These counts move charge from anions to cations, so they compare only between sites with like neighbours, and to about 0.03 electron. A positive imbalance makes Vzz more positive, but uneven p orbitals, which aren't counted, often outweigh it.", "The gradient at Ni1 and Ni2 is less sure than the known error says. In our repeats of gradients over 0.3 × 10²¹ V/m² that passed our other checks, our DFT code's and VASP's sizes differed by over a quarter at 17 of 48 sites of Ni and 12 of 44 of Ir, against 4% of all others.", "At Y, Ni1 and Ni2, a coarser mesh of k-points may change the gradient by up to a quarter, or by 0.04 × 10²¹ V/m² where it is small.", "Where the asymmetry is near 1, Vzz's sign and axis say little.", "The remaining notes are on the crystal's structure and ground state.", "DFT often gives a metal weak moments that the real one lacks, so this one's may not be real."]}, "run_times": {"this_property": ["Our DFT code, r²SCAN single point with electric field gradients (6 atoms, 6,069 k-points, spin-polarised): 69 s on 16 vCPUs (AMD EPYC).", "Our DFT code, r²SCAN single point with electric field gradients (6 atoms, 2,704 k-points, spin-polarised): 2.0 min on 4 vCPUs (AMD EPYC).", "Our DFT code, r²SCAN single point (6 atoms, 1,300 k-points, spin-polarised): 87 s on 4 vCPUs (AMD EPYC).", "Together these used 32 vCPU-minutes."]}}